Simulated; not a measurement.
{"formula": "CdZn4O5", "space_group": "I-4m2", "property": "lattice thermal conductivity", "of": {"temperature_K": 600}, "method": {"name": "the phonons' Boltzmann equation with three-phonon, four-phonon and isotope scattering, and wave-like tunnelling between branches, on forces from r²SCAN", "program": "The DFT code, phono3py 4.13 and FourPhonon 1.3, with our own scripts for the force constants", "known_error": "In our tests near 300 K, some in PBEsol, crystals that were too anharmonic for this method or had imaginary modes came out at 0.3 to 4 times the measured value."}, "notes": ["Cd and Zn are ordered here on sites with like surroundings, over which a real sample may mix them at random. The conductivity is the ordered model's. Scattering by disorder is left out, so the disordered alloy's may be several times lower, above all where it mixes unlike masses.", "An element's sites are numbered in the order in which the structure lists them.", "Wavevectors q are in the reciprocal axes of the conventional cell.", "The remaining notes are on the crystal's structure and ground state.", "The gap of an oxide of Zn, Cd, In or tetravalent Sn in r²SCAN is often half the real one."], "caution": "Some of these results are doubtful; see the notes after them.", "structure": {"cell": {"a": 3.276, "c": 23.46}, "sites": [["Cd", "2a", 0, 0, 0], ["Zn", "4e", 0, 0, 0.2028], ["Zn", "4e", 0, 0, 0.3914], ["O", "2c", 0, 0.5, 0.25], ["O", "4f", 0, 0.5, 0.0615], ["O", "4f", 0, 0.5, 0.6557]], "relaxed_in": "r²SCAN", "starting_structure": "a calculated one, made by putting other elements into a structure from the Materials Project or the Crystallography Open Database and relaxing it with the learned potential PET-OMat"}, "values": {"conductivity_W_per_m_K": null}, "ground_state": {"method": "r²SCAN", "program": "dft", "energy_above_hull_meV_per_atom": 38, "magnetic_order": "none"}, "notes_on_the_results": {"notes": ["The conductivity isn't settled, since in displacements as large as thermal motion's at 600 K the cubic forces are 31.6% of the harmonic ones, and we trust force constants of the lattice at rest only up to 30%. Its phonons' widths are on average 2.5% of their frequencies. The fitted force constants give no imaginary phonon.", "The solution itself came to 6.70 W/(m K), as a mean over directions. That and the figures below may be far off, and count as no values. In our tests, crystals that were too anharmonic mostly came out at 0.4 to 0.9 times their measured conductivities, but CuI at 4 times. The force constants were fitted to the forces in 128 randomly displaced supercells, with Born charges found by perturbation theory with r²SCAN.", "By direction, the solution came to 8.11 W/(m K) in the plane of a and b, and 3.89 along c.", "The heat capacity is 3.11 MJ/(m³ K). In displacements as large as classical thermal motion's, the cubic forces are 32% of the harmonic ones. The strongest bonds set that figure, which says little of a loosely held atom. Over all the modes, most of which carry little heat, the phonons' widths are on average 2.5% of their frequencies. Four-phonon collisions make 25% of the scattering of those that carry the heat.", "Half of the heat is carried by phonons below 76 cm⁻¹, and nine tenths below 169, in a spectrum that reaches 552 and whose widest gap runs from 261 to 355. Half is carried by free paths of over 13 nm, in modes that hold 3.3% of the heat capacity. Half is carried by phonons that are faster than 2.3 km/s, and half by those that live longer than 6.4 ps. These medians follow whichever modes still carry the heat, so more scattering can raise them. Those figures are of the mean over directions. In the worst one, half of the heat is carried by modes that hold 0.32% of the heat capacity, and the carriers' velocities have a median component that way of 2.0 km/s, and their lifetimes a median of 12 ps. In the best, those are 2.4%, 1.9 km/s and 5.7 ps.", "By frequency, in steps of 25 cm⁻¹ from zero, the shares of the heat are 8, 21, 21, 15, 13, 8, 5, 3 and 2%, with 4% above 225. By branch, counted from the lowest at each wavevector, the first 6 carry 12, 21, 14, 10, 7 and 5%, and the other 24 together 32%.", "These are the 8 modes with the largest shares of the heat on this mesh of 1,014 wavevectors, each with its number of equivalent wavevectors, its frequency, speed and lifetime, and their joint share: branch 2 at q = (1/13, 0, 1/3), ×8, 20 cm⁻¹, 2.8 km/s, 50 ps, 2.8%; branch 2 at q = (1/13, 0, 0), ×4, 27 cm⁻¹, 3.5 km/s, 46 ps, 2.5%; branch 3 at q = (1/13, 0, 0), ×4, 44 cm⁻¹, 5.1 km/s, 21 ps, 2.5%; branch 3 at q = (0, 0, 1/3), ×2, 25 cm⁻¹, 5.3 km/s, 70 ps, 2.1%; branch 2 at q = (2/13, 0, 1/3), ×8, 45 cm⁻¹, 3.9 km/s, 24 ps, 1.8%; branch 2 at q = (1/13, 1/13, 0), ×4, 34 cm⁻¹, 2.8 km/s, 67 ps, 1.8%; branch 2 at q = (1/13, 1/13, 1/3), ×8, 39 cm⁻¹, 2.9 km/s, 28 ps, 1.4%; branch 2 at q = (2/13, 1/13, 1/3), ×16, 48 cm⁻¹, 2.6 km/s, 20 ps, 1.3%. The modes nearest Γ also stand for the longer waves that the mesh misses, so their shares, and those of the lowest frequencies, depend on the mesh. The four-phonon rates are sampled at random, so the lifetime and share of a mode that is scattered mostly that way can be far off.", "It would be 38% higher without four-phonon scattering, 2% higher with one isotope of each element, and 4% lower by relaxation times, which treat every collision as resisting the flow. Tunnelling between modes gives 5% of it, or 0.37 W/(m K), which is left out of the shares of the heat above. Our own correction for the longest sound waves, which phono3py's mesh samples poorly, gives 6% of the conductivity. In grains of 100 nm, whose walls scatter every phonon, it is 5.25 W/(m K), or 78% as much. Of the heat in those grains, tunnelling aside, half is carried below 91 cm⁻¹ and nine tenths below 183, and the lowest three branches carry 37%. With the bulk crystal's tunnelling, the conductivity within such a grain is 6.53 W/(m K) along a, 6.53 along b and 2.69 along c. Tunnelling isn't calculated again for the mean values without four-phonon scattering, with one isotope of each element and in grains, but is held at 0.37 W/(m K).", "By the fitted force constants, the lowest optical mode at Γ is 57 cm⁻¹, moving the atoms mostly perpendicular to c, with 52% of its kinetic energy on Cd, 36% on Zn (18% on Zn2 and 18% on Zn1) and 12% on O; and the lowest mode of the waves that double the cell, at the zone-boundary point q = (0, 0, 1), is 31 cm⁻¹, moving the atoms mostly perpendicular to c, with 53% of its kinetic energy on Zn (30% on Zn1 and 24% on Zn2), 31% on Cd and 16% on O. Under 40 cm⁻¹ the fit can be off by tens of cm⁻¹, and can hide a weak instability.", "A separate calculation of its harmonic spectrum, by frozen waves, found no imaginary mode at its own wavevectors."]}, "run_times": {"this_property": ["Drawing of randomly displaced supercells: 1 s on 4 vCPUs (Intel Xeon).", "r²SCAN single point, 102 runs: from 8 s (50 atoms, 10 k-points) to 26 s (50 atoms, 32 k-points) on 16 vCPUs, summing to 23 min.", "r²SCAN single point, 30 runs (30 atoms): from 16 s (20 k-points) to 29 s (24 k-points) on 4 vCPUs (AMD EPYC), summing to 12 min.", "r²SCAN DFPT permittivity and Born charges with their ground state (10 atoms, 288 k-points, 1,944-point k-mesh for the density and further k-points of its own for the field's response): 7.4 min on 4 vCPUs (AMD EPYC 9R45).", "phono3py and FourPhonon, phonon Boltzmann transport with three-phonon scattering and randomly sampled four-phonon processes, after a fit of force constants to given forces (10 atoms, 1,014 three-phonon q-points): 4.7 min on 16 vCPUs (AMD EPYC).", "Together these used 8.7 vCPU-hours."]}}